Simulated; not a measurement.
{"formula": "Ag2Mg(SeO3)2", "space_group": "C2/m", "property": "band gap", "method": {"name": "HSE06, without phonons or spin–orbit coupling, but for the values that name the coupling", "program": "dft", "known_error": "In our tests on 80 compounds of Cu or Ag, HSE06 missed the measured gap by 0.35 eV on average, and was usually too narrow."}, "structure": {"cell": {"a": 8.417, "b": 5.568, "c": 6.634, "beta": 112.99}, "sites": [["Ag", "4i", 0.1791, 0, 0.6004], ["Mg", "2a", 0, 0, 0], ["Se", "4i", 0.4137, 0, 0.248], ["O", "4i", 0.2497, 0, 0.0043], ["O", "8j", 0.0478, 0.2628, 0.2495]], "relaxed_in": "r²SCAN", "starting_structure": "a calculated one from the Alexandria database"}, "values": {"band_gap_eV": 3.63, "gap_type": "direct", "valence_top_at": "Γ", "conduction_bottom_at": "Γ", "least_direct_gap_eV": 3.63, "band_gap_with_spin_orbit_eV": 3.61}, "ground_state": {"method": "r²SCAN", "program": "dft", "energy_above_hull_meV_per_atom": 78, "band_gap_eV": 2.65, "magnetic_order": "none"}, "notes_on_the_results": {"notes": ["The gap with spin–orbit coupling is HSE06's, less the 0.02 eV that the coupling takes from the gap in r²SCAN on this structure."]}, "run_times": {"this_property": ["HSE06 single point with band energies (11 atoms, 75 k-points, bands at 5 k-points): 15 s on 16 vCPUs (AMD EPYC).", "r²SCAN+SOC single point with band energies (11 atoms, 75 k-points, with a search for the band edges over many further k-points): 8 s on 16 vCPUs (AMD EPYC).", "Together these used 6.1 vCPU-minutes.", "Of these, the runs added for a study of the band edges with spin–orbit coupling (methods run: r²SCAN+SOC) used 2.1 vCPU-minutes.", "A calculation may also rest on runs that weren't added for it."]}}